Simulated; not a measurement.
{"formula": "Al2GeS4", "space_group": "C2/m", "property": "band gap under pressure", "method": {"name": "r²SCAN, from cells of slightly less and more volume with the shape and atoms relaxed, at 0 K", "program": "dft", "known_error": "In our tests of r²SCAN on nine mostly stiff crystals without moments, the gap's dE/d ln V was on average 1.0 eV from the measured one and its dE/dP 7 meV per GPa, though a soft crystal's error per GPa can be many times that."}, "structure": {"cell": {"a": 13.606, "b": 3.571, "c": 6.025, "beta": 113.6}, "sites": [["Al", "4i", 0.264, 0, 0.2808], ["Ge", "2a", 0, 0, 0], ["S", "4i", 0.1384, 0, 0.4698], ["S", "4i", 0.3516, 0, 0.008]], "relaxed_in": "r²SCAN", "starting_structure": "a calculated one from the Alexandria database"}, "values": {"gap_slope_with_pressure_meV_per_GPa": -34.7, "gap_slope_with_log_volume_eV": 2.38, "least_direct_gap_slope_with_log_volume_eV": 5.02, "hydrostatic_bulk_modulus_GPa": 68.5}, "ground_state": {"method": "r²SCAN", "program": "dft", "energy_above_hull_meV_per_atom": 96, "band_gap_eV": 0.59, "magnetic_order": "none"}, "notes_on_the_results": {"notes": ["With 2% less and more volume (steps of 0.02 in ln V), and the shape and atoms relaxed, the pressure changes by +1.42 and −1.32 GPa, which is a bulk modulus of 68.5 GPa. Each 1% of volume changes a by 0.43%, b by 0.30% and c by 0.26%, and the angles too.", "The r²SCAN gap changes by −50 meV when squeezed and by +45 meV when stretched, so dE/d ln V is 2.38 eV and dE/dP is −34.7 meV per GPa.", "The least direct gap changes by −104 meV when squeezed and by +97 meV when stretched, so its dE/d ln V is 5.02 eV and its dE/dP is −73.3 meV per GPa.", "The remaining notes are on the crystal's structure and ground state.", "At its size, the gap in r²SCAN is typically 20 to 40% too narrow, by our tests, and can be under half the real one."]}, "run_times": {"this_property": ["r²SCAN relaxation in a fixed cell, 7 runs (7 atoms, 288 k-points): from 7 s (1 step) to 16 s (5 steps) on 16 vCPUs (Intel Xeon), summing to 84 s.", "r²SCAN single point with band energies, 3 runs (7 atoms, bands at 75 k-points): from 11 s (200 k-points) to 11 s (160 k-points) on 4 vCPUs (Intel Xeon), summing to 33 s.", "Together these used 25 vCPU-minutes."]}}